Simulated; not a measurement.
{"formula": "BaAu2SnGe", "space_group": "P4/nmm", "property": "optical response and colour of a metal", "method": {"name": "r²SCAN", "program": "dft", "known_error": "In our tests on 21 metals, its reflectance near 633 nm missed the measured one by 4 percentage points in the median, but by 19 to 28 in copper, TiN and AuAl₂, and in an earlier test by 38 in VN."}, "notes": ["The spectrum is that of independent particles, without local fields or spin–orbit coupling. The free electrons' damping isn't calculated, but taken as 0.1 eV. The transitions between bands are smeared by 0.1 eV, and their lifetimes, which would smooth peaks and dips, are left out.", "A reflectance is a flat surface's at normal incidence, and the colour is that of its mirror reflection in daylight. They and ε are means over polarisations. The film is free-standing and has that mean ε, and the sunlight is AM1.5G. The sphere is far smaller than the wavelength, and a value for a range is a mean over photon energy.", "r²SCAN puts the filled d bands of Au too high, so any transitions from them begin too low, in a true metal by some tenths of an eV.", "The lowest plasmon is taken as the first energy at which ε₁ rises through zero with an ε₂ under 2, or under 5 if that zero is sharp. The strongest peak of energy loss can lie far higher. Over 8 eV ε₁ often grazes zero, so the plasmon can be many eV wide, and another zero could have counted. Its energy hasn't been tested against measurement."], "structure": {"origin_choice": 2, "cell": {"a": 4.764, "c": 10.833}, "sites": [["Ba", "2c", 0.25, 0.25, 0.2575], ["Au", "2a", 0.75, 0.25, 0], ["Au", "2c", 0.25, 0.25, 0.6088], ["Sn", "2c", 0.25, 0.25, 0.8673], ["Ge", "2b", 0.75, 0.25, 0.5]], "relaxed_in": "r²SCAN", "starting_structure": "a calculated one from the Open Quantum Materials Database"}, "values": {"unscreened_plasma_energy_of_free_electrons_eV": 4.71, "least_unscreened_plasma_energy_over_polarisations_eV": 2.78, "polarisation_of_plasmon_and_onset": "across c", "lowest_plasmon_eV": 11.15, "interband_onset_eV": null, "reflectance_percent": {"450 nm": 45, "550 nm": 54, "633 nm": 54, "650 nm": 54}, "permittivity_at_633_nm": {"ε1": -3.9, "ε2": 14}, "interband_ε2": {"0.5 eV": 62, "0.75 eV": 40, "1 eV": 24, "1.25 eV": 25, "1.5 eV": 18, "2 eV": 14, "3 eV": 11, "5 eV": 6.8}, "plasmonic_quality_−ε1/ε2_at_633_nm": 0.28, "colour_CIELAB": {"L*": 78, "a*": -2, "b*": 8, "C*": 8}, "sunlight_absorbed_by_an_opaque_piece_percent": 39, "daylight_through_a_10_nm_film_percent": 32, "width_of_hyperbolic_range_eV": 0.0, "absorption_of_a_small_sphere_in_water_um2_per_um3": {"400 to 700 nm": 22, "700 to 1350 nm": 6.3}, "mean_interband_ε2_from_800_to_2500_nm": 31}, "ground_state": {"method": "r²SCAN", "program": "dft", "energy_above_hull_meV_per_atom": 7, "magnetic_order": "none"}, "notes_on_the_results": {"notes": ["The free electrons' plasma energy is 4.71 eV (5.4 across c and 2.8 along c). The plasmon is given for light polarised across c, where the crystal conducts best. With the transitions between bands, the lowest plasmon lies at 11.15 eV, where that polarisation's ε₁ rises through zero and ε₂, with the free electrons' part, is 1.2.", "For light polarised across c, the ε₂ of the transitions between bands is already over 1 at 0.3 eV, the lowest energy that is looked at, so no onset is given. A clear window, in which it stays under 1 just above the plasmon, is looked for only where the plasmon lies under 5 eV.", "At 633 nm, by axis, ε is −6.4 + 15i across c and 1.1 + 12i along c. Depending on the polarisation, it reflects 59% across c and 43% along c, a contrast of 16 points.", "The absorption of a small sphere of it in water has no strong, clear peak between 0.5 and 5 eV, but rises to 63 μm² per μm³ by 5 eV. The sphere's plasmon needs ε₁ near −3.5 and a small ε₂.", "From 2.55 eV to 3.57 eV, ε₁ is negative for one polarisation and positive for another, and that is the widest of several such stretches. But to count as hyperbolic it has to be larger in size than ε₂ in both, and no such range is 0.05 eV wide. Within that stretch it comes nearest at 2.76 eV, where ε is −3.1 + 10i across c and 2.7 + 9.1i along c."]}, "run_times": {"this_property": ["r²SCAN single point with independent-particle optics (10 atoms, 256 k-points, 128-point k-mesh for the optics, 157 bands, k·p interpolation between the k-points): 2.6 min on 4 vCPUs (Intel Xeon)."]}}